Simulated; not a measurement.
{"formula": "Ba2MnPtO6", "space_group": "P-3m1", "property": "orbital make-up of the electronic states", "method": {"name": "r²SCAN+U (U = 1.7 eV on Mn), with Löwdin's projections of the states", "program": "our DFT code", "known_error": "In our tests on eleven compounds of Cr to Ni, VASP's U, which acts on other orbitals than our DFT code's, gave the d states 1 to 9 points more of the valence edge, in one made the lowest empty state another band's, and moved the d states' centre up by up to 0.4 eV and the anion's p down by up to 0.6 in the five where those were compared, while another choice of orbitals often changes a share by 10 to 60% of itself."}, "notes": ["Our DFT code projects the states on free atoms' orbitals, made orthogonal by Löwdin's method, and our own script averages over energy, so counts and shares are approximate.", "A shell's centre is the mean energy of the middle 80% of its filled states, over all its element's atoms, and its marks are the means around their 10% and 90% points. Its count includes its share of the bonds, so a formally empty shell has one too.", "What a shell has below the lowest energy that is counted, as in the 2s bands of N, O and F, is left out, so its count can be short.", "Energies are from the valence-band top, and states are counted down to −12 eV, or −17 for Ba 5p. A shell may have gaps between its marks, so its centre is a mean and needn't be a level. Weight in a distant band can pull a mark far out, and the centre too.", "The U lowers the filled states of the shell that it acts on and raises the empty ones, so these figures depend on its size.", "The shares of the highest filled and the lowest empty state are means over any states that are degenerate with them. Those within 0.3 eV can differ, since a flatter band nearby can outweigh that state.", "The rest of the states lies in shells that aren't named, such as most elements' outer s, or in no orbital, as between the atoms. Most metals' empty p shells aren't projected on, so their neighbours' counts and shares take in part of that weight.", "The empty d shell of Ba is projected on for the shares, and not for the counts.", "The d shell of Ba is wide enough to take in part of the neighbours' states, so its weight in the filled states can be too high.", "These states are calculated without spin–orbit coupling, which would split Ba 5p and Pt 5d.", "The remaining notes are on the crystal's structure and ground state.", "In our tests on oxides, the gap in r²SCAN with a U missed measured ones by 0.5 eV on average, and was about as often too wide as too narrow.", "r²SCAN+U can choose the wrong magnetic order, or give one to a crystal that really has none."], "structure": {"cell": {"a": 5.712, "c": 5.12}, "sites": [["Ba", "2d", "1/3", "2/3", 0.2364], ["Mn", "1a", 0, 0, 0], ["Pt", "1b", 0, 0, 0.5], ["O", "6i", 0.1511, 0.8489, 0.7667]], "relaxed_in": "r²SCAN+U (U = 1.7 eV on Mn)", "starting_structure": "a calculated one from the Alexandria database"}, "values": {"filled_shells": {"Ba 5p": {"electrons_per_atom": 5.9, "centre_eV": -11.37, "lower_mark_eV": -11.6, "upper_mark_eV": -10.6}, "Mn 3d": {"electrons_per_atom": 4.8, "centre_eV": -3.92, "lower_mark_eV": -6.3, "upper_mark_eV": -1.4}, "Pt 5d": {"electrons_per_atom": 7.6, "centre_eV": -3.72, "lower_mark_eV": -6.1, "upper_mark_eV": -0.3}, "O 2p": {"electrons_per_atom": 5.0, "centre_eV": -2.81, "lower_mark_eV": -5.5, "upper_mark_eV": -0.7}}, "shares_within_0.3_eV_of_the_valence_band_top_percent": {"O 2p": 57, "Pt 5d": 33, "Mn 3d": 5, "Ba 5d": 2, "the rest": 2}, "shares_within_0.3_eV_of_the_conduction_band_bottom_percent": {"Mn 3d": 46, "O 2p": 39, "Ba 5d": 5, "Pt 5d": 5, "the rest": 5}, "shares_of_the_highest_filled_state_percent": {"O 2p": 60, "Pt 5d": 37, "Ba 5d": 1, "the rest": 2}, "shares_of_the_lowest_empty_state_percent": {"Mn 3d": 44, "O 2p": 35, "Ba 5d": 9, "Pt 5d": 8, "the rest": 5}}, "ground_state": {"method": "r²SCAN+U", "program": "our DFT code", "energy_above_hull_meV_per_atom": 16, "magnetic_order": "antiferromagnetic"}, "notes_on_the_results": {"notes": ["The highest energy at which Ba 5p holds most of the states is −11.06 eV, and the next band begins 3.80 eV above that."]}, "run_times": {"this_property": ["Our DFT code, r²SCAN+U single point with density of states, 2 runs (20 atoms, 5×5×5 k-mesh, 11×11×11 k-mesh for the density of states, spin-polarised): 4.4 to 7.3 min each on 16 vCPUs (AMD EPYC).", "Of these, the runs added for the analysis of the shells (methods run: r²SCAN+U) used 71 vCPU-minutes.", "Of these, the runs added for the analysis of the band edges (methods run: r²SCAN+U) used 2.0 vCPU-hours.", "A calculation may also rest on runs that weren't added for it."]}}